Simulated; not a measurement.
{"formula": "MgCu4Ge2", "space_group": "R-3m", "property": "electric field gradients and quadrupole couplings", "method": {"name": "r²SCAN", "program": "dft", "known_error": "In our tests on 74 crystals, 83 quadrupole couplings of various elements lay typically 10% from the measured ones, and within 25% four times in five, though small ones can be far off."}, "notes": ["The gradients are for atoms at rest. Vzz is the tensor's principal value of largest size. A coupling is the size of eQVzz/h, for the isotope's tabulated quadrupole moment Q (Stone, IAEA, INDC(NDS)-0833, 2021). A site's number counts its element's sites in the structure's order."], "caution": "Some of these results are doubtful; see the notes after them.", "values": {"sites": {"Mg": {"Vzz_1e21_V_per_m2": -0.45, "asymmetry": 0.0, "isotope": "25Mg", "quadrupole_coupling_size_MHz": 2.15, "highest_NQR_line_MHz": 0.646}, "Cu1": {"Vzz_1e21_V_per_m2": 1.83, "asymmetry": 0.0, "Vzz_axis": "along c (towards a neighbouring Ge)", "isotope": "63Cu", "quadrupole_coupling_size_MHz": 9.72, "highest_NQR_line_MHz": 4.86}, "Cu2": {"Vzz_1e21_V_per_m2": 1.52, "asymmetry": 0.0, "Vzz_axis": "along c (towards a neighbouring Cu)", "isotope": "63Cu", "quadrupole_coupling_size_MHz": 8.07, "highest_NQR_line_MHz": 4.03}, "Ge": {"Vzz_1e21_V_per_m2": -1.53, "asymmetry": 0.0, "isotope": "73Ge", "quadrupole_coupling_size_MHz": 7.25, "highest_NQR_line_MHz": 1.21}}}, "structure": {"cell": {"a": 4.092, "c": 21.235}, "sites": [["Mg", "3a", 0, 0, 0], ["Cu", "6c", 0, 0, 0.1396], ["Cu", "6c", 0, 0, 0.4396], ["Ge", "6c", 0, 0, 0.2566]], "relaxed_in": "r²SCAN", "starting_structure": "a calculated one from the Alexandria database"}, "ground_state": {"method": "r²SCAN", "program": "dft", "energy_above_hull_meV_per_atom": 90, "magnetic_order": "none"}, "notes_on_the_results": {"notes": ["By Löwdin's projections, Cu1's d orbitals hold 9.76 electrons, and dxy + dx²−y² − (dxz + dyz)/2 − dz² is +0.02, with z along the axis of Vzz; Cu2's d orbitals hold 9.76 electrons, and dxy + dx²−y² − (dxz + dyz)/2 − dz² is −0.07, with z along the axis of Vzz. These counts move charge from anions to cations, so they compare only between sites with like neighbours, and to about 0.03 electron. A positive imbalance makes Vzz more positive, but uneven p orbitals, which aren't counted, often outweigh it.", "At Mg and Ge, a coarser mesh of k-points may change the gradient by up to a quarter, or by 0.04 × 10²¹ V/m² where it is small."]}, "run_times": {"this_property": ["r²SCAN single point with electric field gradients (7 atoms, 4,000 k-points): 20 s on 16 vCPUs (AMD EPYC).", "r²SCAN single point with electric field gradients (7 atoms, 2,048 k-points): 40 s on 4 vCPUs (Intel Xeon).", "r²SCAN single point (7 atoms, 864 k-points): 26 s on 4 vCPUs (Intel Xeon).", "Together these used 9.7 vCPU-minutes."]}}